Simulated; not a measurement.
{"formula": "LaYPd4In2", "space_group": "P-6m2", "property": "Bader charges", "method": {"name": "r²SCAN, with Bader's analysis of the density", "program": "our DFT code", "known_error": "In our tests on over 100 crystals, our DFT code's and VASP's mean charges of an element differed by 0.01 e in the median, and by about 0.3 e at most, in perchlorates, where our DFT code's match a calculation with all the electrons."}, "notes": ["A Bader charge is not an oxidation state: in a salt it's usually smaller, and in an alloy it also counts how the atoms share the space.", "Our own script averages the atoms' charges, and gives any maximum of the density on a bond between two like atoms of a non-metal or metalloid to those atoms.", "Electrons between the atoms, as in an electride, count as an atom's unless the density has a maximum there."], "values": {"mean_charges_e": {"La": 1.54, "Y": 1.76, "Pd": -0.95, "In": 0.25}, "mean_basin_volumes_Å3": {"La": 21.9, "Y": 15.5, "Pd": 22.3, "In": 21.1}}, "structure": {"cell": {"a": 4.621, "c": 9.134}, "sites": [["La", "1a", 0, 0, 0], ["Y", "1d", "1/3", "2/3", 0.5], ["Pd", "2g", 0, 0, 0.339], ["Pd", "2h", "1/3", "2/3", 0.1779], ["In", "2i", "2/3", "1/3", 0.2625]], "relaxed_in": "r²SCAN", "starting_structure": "a calculated one from the Open Quantum Materials Database"}, "ground_state": {"method": "r²SCAN", "program": "our DFT code", "energy_above_hull_meV_per_atom": 3, "magnetic_order": "none"}, "run_times": {"this_property": ["Our DFT code, r²SCAN single point with Bader charges (8 atoms, 726 k-points): 39 s on 4 vCPUs (AMD EPYC)."]}}